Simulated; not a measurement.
{"step": "Co(acac)3* + H* → Co(acac)2* + Hacac*", "abbreviations": {"Hacac": "acetylacetone (enol), C5H8O2", "acac": "acetylacetonate, C5H7O2"}, "face": "CoAl(110)", "about": "Part of a network of reactions for the thermal atomic layer deposition of CoAl on itself. The slab was cut from the crystal at rev-vdW-DF2's lattice (a = 2.839 Å), and is 6.2 Å thick, with its lowest 50% of atoms held and Al and Co outermost. It's the face that NiAl and RhAl have lowest in rev-vdW-DF2, and its surface energy is 5% above that of CoAl's own lowest, (210), at the middle of the film's range of chemical potentials. In rev-vdW-DF2's tests of this slab with Cl, CO and an adatom, a finer k-mesh than the energies' moved an energy of adsorption by up to 0.02 eV (0.8%), a wider cell (where the site was the same) by 0.006 eV (0.3%), and more held layers by 0.04 eV (1.9%), where the percentages are of those energies' mean size. The clean slab has no moment in rev-vdW-DF2, but r²SCAN+rVV10 has a magnetic state that is 41 meV an atom lower, which isn't used.", "method": "Plane-wave PAW DFT in our DFT code. rev-vdW-DF2 made the structures and vibrations, from starts that learned potentials proposed, and r²SCAN+rVV10, optB88-vdW and RPBE are single points on those structures. optB88-vdW is close kin to rev-vdW-DF2, so their agreement shows little, and RPBE has no dispersion, so it binds large fragments too weakly. A star marks what is adsorbed. Each fragment is alone in its cell on a clean face, where a film that grows is crowded and rough. Energies are electronic, with no zero-point energy unless they say so. The slab is Al56Co56, with its lowest 56 atoms held, in a cell of 1.60 nm² by 27.5 Å, with a dipole correction. Its k-mesh is 2×2 shifted for structures and 2×2 shifted for energies, which are extrapolated from a Gaussian smearing of 0.2 eV. Each energy had a search for lower electronic states. rev-vdW-DF2's also tested for a magnet, and the other methods have spin only where it found one. Wavenumbers are with the slab held still, so by the reduced mass the stretch of a bond to one of its atoms is too low, by up to about half where that atom is much the lighter. Reactants and products are each at their lowest found, and apart, from runs that aren't among those timed here. For a metal complex that any cycle doses, a whole silane, H2, O2, O3 and N2O, that is only among the forms in which it lands from the gas. Atoms count as bonded within 1.22 times the sum of their covalent radii plus 0.1 Å, and hollows of different stacking aren't told apart.", "search": "The learned potential PET-MAD began 64 scans, and refined the lowest. Another learned potential climbed from 32 copies of the lowest tops. DFT tried 1 of the lowest paths, and a lower one may exist. Moves between sites and conformers are taken to be faster than the step. One calculator jumped between all these structures, which is the likely cause of any warning on its trajectory's energy.", "known_errors": ["Against 15 barriers of small molecules on Ru, Rh, Ir and NiAl, derived from measurements (three are those of functionals that match molecular beams, one of them RPBE), the mean absolute error was 0.41 eV (46% of the mean size) in rev-vdW-DF2, 0.50 (55%) in r²SCAN+rVV10, 0.35 (39%) in optB88-vdW and 0.16 (18%) in RPBE. On average rev-vdW-DF2 put the 7 from the gas 0.56 eV (77%) too low, the 5 splittings on the surface 0.29 eV (31%) too low and the 3 recombinations 0.28 eV (22%) too high. In rev-vdW-DF2, 29 differences between them of over 0.2 eV (0.87 on average) were 58% off, and 86% had the right sign. So rev-vdW-DF2 missed our pass mark (0.2 eV and 25%, with differences under 50% off and 85% right in sign). RPBE met it. Trends between faces are barely tested. No measured case had a halogen, a precursor or a large ligand, or was on Mo or a silicide.", "In all 26 whole reactions that were checked against tabulated enthalpies (of metal halides, carbonyls and RuO₄), all four methods put the way from the gaseous precursor to the film too far uphill, by a mean 1.6 to 1.9 eV a molecule (47% to 57% of the mean size). Their spread doesn't show this error, and how it's shared among the steps is unknown.", "A random 162 steps were searched again on PET-MAD alone, about three times as hard and from another seed. In rev-vdW-DF2 its top was over 0.1 eV lower (about 14% of a typical barrier) in 24, and that much higher in 11. Only 10 of the lower ones were converged saddles that lead to the products, and those were at most 0.5 eV lower.", "As a test of the program alone, VASP made r²SCAN+rVV10 single points on the same structures for 1099 steps of smaller fragments without spin. Its barriers differed from our DFT code's by a mean 0.004 eV (0.6% of their mean size), and by at most 0.03."], "outcome": "The top is a saddle that was converged on DFT's forces, with a negative curvature along its mode. DFT relaxations from its two sides gave the structures before and after it. Those could stop at 0.05 eV/Å, so either may be a shelf and no true minimum. It's the highest point of a path of several stages, not all of which DFT followed.", "top_above_the_reactants_eV": {"rev-vdW-DF2": 1.6, "optB88-vdW": 1.6, "RPBE": 1.33}, "reaction_energy_eV": {"rev-vdW-DF2": -1.06, "r²SCAN+rVV10": -0.9, "optB88-vdW": -0.8, "RPBE": -0.26, "range": "0.80 eV, 106% of their mean size (0.26 eV without RPBE)", "signs": "agree"}, "rates": {"about": "By transition-state theory, at kT/h over the highest in free energy of the top and the two sides, with no tunnelling, diffusion or count of equivalent paths. Where two fragments meet, a constant is per site, and is to be multiplied by both coverages. The adsorbate's atoms vibrate harmonically on a rigid slab, with imaginary modes and those under 50 cm⁻¹ raised to that, which understates the entropy of what is loosely bound.", "°C": [200, 300, 400], "forward": {"rev-vdW-DF2_zero_point_change_to_the_top_eV": -0.05, "rev-vdW-DF2_prefactor_over_the_top_at_300_°C_per_s": "1.1e+13", "log10_rate_constant_per_s": {"rev-vdW-DF2": [-3.5, -0.6, 1.5], "r²SCAN+rVV10": [-7.1, -3.6, -1.0], "optB88-vdW": [-3.5, -0.6, 1.5], "RPBE": [-0.7, 1.7, 3.5], "range": [6.4, 5.3, 4.5], "range_without_RPBE": [3.6, 3.0, 2.5]}}, "backward": {"rev-vdW-DF2_zero_point_change_to_the_top_eV": -0.11, "rev-vdW-DF2_prefactor_over_the_top_at_300_°C_per_s": "4.2e+15", "log10_rate_constant_per_s": {"rev-vdW-DF2": [-11.7, -6.8, -3.4], "r²SCAN+rVV10": [-13.6, -8.4, -4.7], "optB88-vdW": [-8.9, -4.5, -1.5], "RPBE": [-0.3, 2.6, 4.6], "range": [13.3, 11.0, 9.3], "range_without_RPBE": [4.7, 3.9, 3.2]}}}, "in_rev-vdW-DF2": {"apart": {"Co(acac)3*": "C to 1 Co (×5); O to 1 Al; O to 1 Co; O to 1 Al and 1 Co", "H*": "H to 2 Co", "Co(acac)2*": "Co to 2 Al and 2 Co; C to 1 Co (×4); O to 1 Co (×2); C to 1 Al and 1 Co; O to 1 Al; C to 1 Al; O to 2 Al and 1 Co", "Hacac*": "C to 1 Co (×3); O to 2 Al and 1 Co; O to 1 Al"}, "along_the_path": {"before": {"eV_against_the_top_on_the_structures_mesh": -1.83, "parting_Co1–O35_Å": 2.16, "forming_O35–H44_Å": 2.69, "bonded": "C to 1 Co (×5); O to 1 Al; O to 1 Co; O to 1 Al and 1 Co (×2); H to 1 Al and 2 Co"}, "top": {"eV_against_the_top_on_the_structures_mesh": 0.0, "parting_Co1–O35_Å": 2.22, "forming_O35–H44_Å": 1.28, "bonded": "C to 1 Co (×5); O to 1 Al; O to 1 Co (×2); O to 1 Al and 1 Co; H to 1 Co"}, "after": {"eV_against_the_top_on_the_structures_mesh": -0.45, "parting_Co1–O35_Å": 2.53, "forming_O35–H44_Å": 0.99, "bonded": "C to 1 Co (×4); O to 1 Al; C to 1 Al and 1 Co; O to 1 Co (×2); O to 1 Al and 1 Co"}}, "at_the_top": {"bonds_to_the_slab_Å": {"C6–Co(s)": [2.06], "O7–Al(s)": [1.87], "C8–Co(s)": [2.06], "C10–Co(s)": [2.12], "O15–Co(s)": [1.99], "C34–Co(s)": [2.06], "O35–Co(s)": [2.06], "C36–Co(s)": [2.14], "O43–Al(s)": [1.92], "O43–Co(s)": [2.14], "H44–Co(s)": [1.62]}, "own_bonds_Å": {"C2–C6": 1.52, "Co1–O7": 1.91, "C6–O7": 1.43, "C6–C8": 1.44, "C8–C10": 1.48, "C10–C11": 1.52, "Co1–O15": 1.95, "C10–O15": 1.35, "C16–C20": 1.5, "Co1–O21": 1.85, "C20–O21": 1.28, "C20–C22": 1.4, "C22–C24": 1.4, "C24–C25": 1.51, "Co1–O29": 1.86, "C24–O29": 1.29, "C30–C34": 1.52, "Co1–O35": 2.22, "C34–O35": 1.44, "C34–C36": 1.47, "C36–C38": 1.41, "C38–C39": 1.49, "C38–O43": 1.31}, "bader_charge_e": -2.27, "bader_charges_e": {"Co1": 1.18, "C2": 0.02, "C6": 0.25, "O7": -1.21, "C8": -0.18, "C10": 0.4, "C11": 0.01, "O15": -1.05, "C16": 0.02, "C20": 0.73, "O21": -1.09, "C22": -0.07, "C24": 0.72, "C25": 0.02, "O29": -1.09, "C30": 0.0, "C34": 0.24, "O35": -0.99, "C36": -0.12, "C38": 0.61, "C39": 0.0, "O43": -1.28}, "work_function_eV": {"clean": 5.01, "with_it": 3.56}, "d_band_centre_of_the_bonded_atoms_when_clean_eV": -0.72, "moment_of_the_cell_μB": 1.24, "largest_move_of_a_slab_atom_Å": 0.26, "wavenumbers_cm-1": "1259i 41 48 56 81 86 90 94 102 110 116 120 135 158 161 172 183 188 195 204 221 236 237 244 253 260 262 263 265 272 295 300 327 338 360 376 378 384 399 423 447 452 459 469 480 489 530 538 549 583 623 644 647 658 679 738 768 773 793 819 853 888 892 932 932 936 956 982 989 997 999 1002 1008 1013 1015 1017 1021 1045 1051 1134 1176 1185 1206 1207 1240 1271 1330 1340 1347 1347 1349 1350 1352 1372 1391 1394 1404 1405 1406 1415 1416 1417 1423 1429 1431 1436 1445 1449 1509 1513 1552 2839 2898 2903 2903 2946 2949 2958 2960 2960 2976 3004 3008 3009 3011 3012 3013 3037 3046 3046 3047 3106", "structure_Å": "Co1 0.00 0.00 2.98; C2 -3.25 -1.42 2.77; H3 -2.83 -1.30 3.78; H4 -3.13 -2.49 2.49; H5 -4.32 -1.19 2.78; C6 -2.50 -0.50 1.82; O7 -1.13 -0.89 1.73; C8 -2.80 0.91 1.91; H9 -3.71 1.17 2.45; C10 -1.75 1.95 1.92; C11 -2.02 3.16 2.79; H12 -1.98 2.82 3.84; H13 -1.25 3.93 2.65; H14 -3.01 3.61 2.60; O15 -0.45 1.58 1.92; C16 0.72 -3.10 5.63; H17 1.10 -3.14 6.66; H18 1.35 -3.74 4.99; H19 -0.30 -3.52 5.59; C20 0.72 -1.70 5.08; O21 0.10 -1.56 3.97; C22 1.36 -0.66 5.77; H23 1.83 -0.88 6.72; C24 1.40 0.67 5.31; C25 2.06 1.73 6.15; H26 1.47 2.66 6.12; H27 2.20 1.41 7.19; H28 3.06 1.96 5.73; O29 0.90 1.08 4.20; C30 3.76 -1.59 2.78; H31 4.86 -1.54 2.81; H32 3.49 -2.62 2.48; H33 3.36 -1.41 3.79; C34 3.18 -0.54 1.84; O35 1.74 -0.69 1.80; C36 3.70 0.80 2.09; H37 4.65 0.80 2.64; C38 3.00 2.02 2.16; C39 3.45 3.17 3.00; H40 4.35 2.94 3.57; H41 3.64 4.06 2.36; H42 2.62 3.44 3.67; O43 1.92 2.22 1.43; H44 1.52 -1.88 1.39; Co(s) -3.08 0.22 -0.02; Al(s) -0.71 -0.63 -0.08; Co(s) -0.82 1.95 0.01; Co(s) 3.91 0.18 0.05; Co(s) 1.66 -1.37 -0.15; Al(s) 1.58 1.15 -0.12; Co(s) 1.59 3.63 -0.14"}}, "notes": ["Co(acac)3* is taken as it lands from the gas, with no full bond from its Co to the slab. A form with one may be much lower, and may be the one in which it lands on another face.", "Whatever has over nine atoms other than H is in a wider cell than the rest. Each energy is taken against its own cell's clean slab."], "doubts": ["Some of these results are doubtful; see the notes after them."], "notes_on_the_results": {"doubts": ["Co(acac)2* has a moment, but r²SCAN+rVV10 would make the whole slab a magnet. So that method ran without spin, and its energy includes rev-vdW-DF2's change with spin, of -0.01 eV.", "Co(acac)2* had the program's warning on its electronic state: unconfirmed state.", "The top has a moment, but r²SCAN+rVV10 would make the whole slab a magnet. So that method ran without spin, and its energy includes rev-vdW-DF2's change with spin, of -0.23 eV.", "The minimum just before the top, with the reactants side by side, lies 0.23 eV below them apart, so the barrier from there is that much higher."]}, "run_times": ["a search for a fragment's poses with the learned potential PET-MAD (155 atoms): 3,262 s on 16 vCPUs (AMD EPYC).", "a search for a step's saddles with the learned potential PET-MAD (156 atoms): 7,459 s on 16 vCPUs (AMD EPYC).", "rev-vdW-DF2 search for a saddle and its ends in our DFT code, with the learned potential PET-MAD choosing the steps (156 atoms): 2,865 s on 16 vCPUs (AMD EPYC).", "rev-vdW-DF2 relaxation of a slab in our DFT code (112 atoms): 90 s on 16 vCPUs (AMD EPYC).", "rev-vdW-DF2 single point on a slab in our DFT code, with a search for lower electronic states, 4 runs (112 to 156 atoms): 52 to 1,877 s each on 16 vCPUs (AMD EPYC).", "r²SCAN+rVV10 single point on a slab in our DFT code, with a search for lower electronic states, 2 runs (112 to 156 atoms): 224 to 402 s each on 16 vCPUs (AMD EPYC, Intel Xeon).", "optB88-vdW single point on a slab in our DFT code, with a search for lower electronic states, 2 runs (112 to 156 atoms): 51 to 1,209 s each on 16 vCPUs (AMD EPYC).", "RPBE single point on a slab in our DFT code, with a search for lower electronic states, 2 runs (112 to 156 atoms): 48 to 1,104 s each on 16 vCPUs (AMD EPYC).", "searches for saddles and their ends with a learned potential, and not DFT (156 atoms): 32 s on one shared H100.", "rev-vdW-DF2 force constants of an adsorbate by finite differences in our DFT code, 8 runs (156 atoms): 1,841 to 9,118 s each on 16 vCPUs (AMD EPYC, Intel Xeon)."]}